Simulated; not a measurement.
{"material": "amorphous SiO₂/largely crystalline HfO₂ with an oxide layer of W, at 10.9×10¹⁴ cations/cm²", "family": "thinner and thicker dipole layers between amorphous silica and largely crystalline hafnia", "design": {"dopant": "W", "codopant": null, "share": 50, "cations": 12}, "added_cations_1e14_per_cm2": {"W": 10.88}, "method": "Learned potentials made this structure. NEP89 quenched the two films, and PET-MAD relaxed them, and then, with every mass set to 25 u, melted the middle of the stack at 5000 K, held it at 3200 K for 4.5 ps, cooled it to 1400 K in 9 ps and then to 100 K, and relaxed it. r²SCAN at 500 eV (PAW, Γ point, dipole correction) then relaxed it for up to 12 steps, towards 0.12 eV/Å. Atoms tagged 0 stayed where the potentials put them, and those tagged 2 moved as one body. The undoped stacks' and crystalline oxides' values were calculated beforehand in the DFT code, with the same PAW files. A threshold shift is the vacuum step of a blank, which is the same stack with a layer of HfO₂, less this stack's. Each film's order is measured by the strongest Bragg peak of its outermost 12 cations, which is 1 in a perfect crystal. With only that many atoms, even a glass has a sizeable peak by chance. They are mostly atoms that are held during the melt, so either film can be less ordered nearer the layer. A cell counts only if a chain of bonds to oxygen joins the silica to the hafnia. By our own rule, a bond is within 1.25 times the sum of two covalent radii, or 3.1 Å for Ag, Cd, Hg, Tl, Pb, Bi and Po. This test wasn't applied to the blank's cells, or to those of the check against measurements. The blank's layer has as many cations as this one. What HSE06 adds to the blank is taken from a blank with eight.", "check_against_measurements": "At this dose the method failed its check. With La, Al and Y, mean shifts from the blank were 0.37 V off, where predicting no shift gives 0.29, though the three came out in the measured order. From the stack with no layer, which wasn't the check's zero, they were 0.20 V off. The measured values were interpolated or scaled from other doses, and the other elements and quantities are unchecked at this one. No measured shift was compared for W.", "limits": "There is no silicon channel, gate metal or fixed charge, and the layer was put at the interface by hand. The potentials have no explicit long-range electrostatics. PET-MAD's energies favour large dipoles more than r²SCAN's do, so it probably exaggerates differences between layers. The slab's free faces can set its gap. The melt's height is fixed by an assumed volume for each oxide, which the added thickness mostly repeats.", "zero_of_the_shifts": "The blank only adds HfO₂ to HfO₂, which should shift nothing, yet its vacuum step lies 0.41 ± 0.05 V from that of the stack with no layer, for an unknown cause. So the zero of these shifts is unsure by about that much, and those from the blank were mostly more negative than the measured ones. This layer's mean shift is negative from the blank and positive from the stack with no layer, so the calculation doesn't show which way it moves a threshold.", "threshold_shift_of_all_cells_V": {"mean": -0.392, "standard_error": 0.086, "cells": 108, "mean_from_the_stack_with_no_layer": 0.01}, "r2SCAN": {"vacuum_step_hafnia_less_silica_eV": -1.337, "slab_gap_eV": 2.705, "highest_filled_state_shares": {"Si": 0.0, "O": 0.95, "Hf": 0.03, "W": 0.02}, "lowest_empty_state_shares": {"Si": 0.0, "O": 0.38, "Hf": 0.02, "W": 0.61}, "threshold_shift_V": -0.599, "largest_force_left_eV_per_angstrom": 0.325, "dopants": {"W": {"effective_coordination_number": 4.58, "oxygen_bond_angstrom": 1.832, "share_of_its_oxygens_on_Si": 0.12, "share_of_its_oxygens_on_Hf": 0.47}}, "strongest_Bragg_peak_of_the_outermost": {"Hf": 1.0, "Si": 0.61}, "fewest_bonds_to_cut_to_part_the_films": 4, "Si_O_Si_bridges": 45, "oxygens_on_one_Si": 6, "O_O_bonds": 0}, "structure_from_the_learned_potentials": {"cell_angstrom": [10.5, 10.5, 33.0], "elements": "Si O Si Si Si O O Si O O Si O O O O O Si O Si O O O O Si O Si Si O O O O Si O O O Si Si Si O O O Si Si Si Si O Si O O O O O O Si O O Si O O O O O O O O O Si O O Si O O Hf Hf O O O O Hf O Hf O O O O O O O Hf O O O O Hf Hf O O O Hf Hf O O Hf Hf O O O Hf O O O O O O O Hf Hf O Hf O O O O O O O O Hf O Hf O Hf Hf O O Hf O Hf O Hf O Hf Hf O W O O W O W W W O O O O O O O W O O O O O O O O O O W O O W O O O O W O W O O O O W O O O O W O", "tags": "000101000001100001110101011000110100001110110110101011000011010011101011212221211122111211212222122122212211221122212211112211121211211221221111111111111111111111111111111111111111111111111111", "positions_angstrom": [[4.517, 4.554, 6.297], [3.075, 4.313, 6.99], [4.161, 9.939, 6.314], [8.086, 5.074, 13.395], [8.043, 7.101, 6.38], [4.261, 0.73, 10.323], [4.951, 3.144, 5.64], [3.866, 0.668, 8.795], [1.1, 3.578, 8.657], [8.564, 9.489, 8.746], [5.426, 1.963, 6.658], [10.136, 10.211, 10.809], [7.562, 4.607, 14.814], [9.339, 2.092, 8.385], [1.422, 2.11, 6.55], [8.844, 5.83, 5.783], [1.598, 0.598, 7.13], [8.292, 5.889, 19.187], [3.56, 0.933, 11.762], [8.728, 9.004, 13.699], [9.036, 8.365, 6.442], [3.8, 5.028, 11.54], [6.899, 2.22, 7.223], [9.455, 10.406, 14.066], [2.257, 0.732, 8.609], [4.088, 6.409, 10.697], [9.422, 8.967, 10.033], [7.51, 6.721, 7.877], [4.508, 1.939, 8.011], [8.569, 0.456, 6.488], [7.343, 7.303, 17.137], [7.864, 8.171, 12.607], [5.689, 4.797, 7.404], [2.672, 6.849, 9.971], [2.621, 10.382, 6.095], [6.006, 6.187, 8.176], [9.541, 4.578, 6.499], [8.461, 1.982, 7.004], [1.478, 8.541, 11.675], [5.382, 6.157, 9.71], [0.136, 7.964, 9.537], [9.264, 9.726, 7.278], [3.008, 3.93, 12.442], [1.238, 7.346, 10.579], [1.624, 3.633, 7.104], [1.985, 0.679, 11.539], [0.885, 10.06, 11.847], [5.227, 0.574, 5.842], [5.588, 2.118, 16.855], [0.638, 4.596, 6.24], [1.455, 3.773, 12.051], [5.017, 7.252, 7.455], [8.497, 8.199, 11.11], [4.862, 8.773, 12.752], [9.304, 4.631, 8.132], [4.519, 5.859, 5.306], [5.155, 7.275, 5.829], [0.322, 10.137, 7.323], [9.665, 4.781, 13.048], [4.154, 10.236, 12.674], [6.736, 7.377, 5.445], [7.726, 6.613, 13.037], [4.384, 8.617, 5.408], [4.37, 9.854, 7.954], [8.619, 1.167, 13.354], [9.812, 3.724, 10.594], [0.102, 4.594, 11.741], [8.979, 3.137, 5.982], [4.372, 7.631, 11.72], [10.008, 3.449, 9.017], [3.704, 2.461, 12.337], [0.519, 6.068, 11.248], [3.697, 2.82, 26.174], [1.764, 6.191, 23.519], [8.941, 1.409, 25.688], [3.7, 1.448, 27.648], [1.95, 3.938, 25.872], [0.157, 9.442, 20.378], [0.199, 2.824, 26.169], [7.15, 3.672, 20.493], [5.387, 6.414, 23.603], [10.457, 5.173, 23.32], [5.446, 1.41, 25.688], [3.695, 6.708, 27.619], [1.984, 4.839, 21.949], [0.186, 7.622, 24.012], [3.608, 6.648, 15.941], [1.952, 9.195, 25.86], [3.749, 3.794, 22.369], [7.121, 7.763, 23.943], [7.198, 4.268, 27.692], [8.355, 9.629, 18.153], [3.694, 4.266, 27.694], [0.201, 8.078, 26.14], [5.446, 5.416, 27.258], [8.946, 3.935, 25.877], [3.757, 2.51, 24.05], [3.704, 9.504, 27.678], [8.951, 0.154, 27.266], [1.958, 1.11, 23.58], [5.446, 3.936, 25.882], [0.2, 4.268, 27.687], [7.201, 8.075, 26.144], [5.533, 1.134, 23.582], [0.197, 6.708, 27.612], [5.443, 6.663, 25.666], [2.14, 10.168, 22.052], [8.861, 6.483, 23.522], [5.455, 9.193, 25.863], [1.95, 6.668, 25.662], [8.971, 8.09, 22.172], [2.211, 2.372, 22.07], [7.195, 1.45, 27.649], [0.202, 9.506, 27.678], [0.2, 1.449, 27.639], [9.066, 1.305, 23.482], [3.702, 8.076, 26.142], [7.195, 6.708, 27.62], [0.83, 0.736, 19.963], [3.625, 5.298, 23.816], [7.39, 3.967, 12.326], [3.72, 10.459, 23.814], [8.942, 6.664, 25.663], [7.204, 9.505, 27.683], [7.157, 8.276, 19.941], [9.733, 4.116, 20.36], [0.11, 10.407, 23.665], [1.949, 5.416, 27.251], [5.462, 5.001, 22.137], [7.195, 2.822, 26.175], [7.82, 0.074, 20.946], [7.072, 8.916, 22.108], [8.948, 5.416, 27.253], [3.817, 7.919, 23.972], [7.844, 1.851, 18.867], [5.453, 0.154, 27.267], [1.954, 1.412, 25.686], [0.37, 3.503, 21.999], [8.95, 9.193, 25.861], [1.953, 0.154, 27.264], [7.41, 0.037, 23.46], [0.382, 8.924, 22.273], [3.747, 9.59, 18.696], [5.584, 2.584, 22.189], [6.561, 3.331, 16.154], [10.472, 0.951, 18.152], [2.938, 4.502, 14.001], [7.089, 3.961, 22.524], [4.584, 8.285, 14.273], [8.197, 7.653, 18.55], [7.166, 2.215, 12.903], [3.74, 9.056, 22.372], [7.132, 2.535, 24.064], [4.972, 4.431, 15.727], [1.275, 2.937, 19.7], [0.4, 10.351, 13.353], [8.039, 5.49, 21.953], [9.549, 3.424, 17.85], [3.708, 8.834, 20.555], [4.922, 9.089, 15.957], [1.803, 5.675, 19.062], [2.33, 8.185, 18.084], [8.162, 2.349, 16.006], [0.855, 8.17, 15.792], [2.049, 7.701, 22.227], [7.071, 4.205, 17.647], [9.635, 0.287, 15.613], [3.681, 10.21, 16.538], [8.784, 3.121, 22.501], [6.402, 1.407, 11.629], [1.128, 7.226, 17.174], [5.593, 0.08, 19.044], [3.861, 3.947, 20.192], [2.495, 4.081, 19.079], [1.417, 5.547, 16.388], [5.301, 10.17, 22.079], [6.04, 2.324, 14.242], [2.639, 0.563, 19.256], [8.372, 4.04, 19.206], [6.346, 10.004, 15.719], [9.864, 1.878, 16.702], [5.063, 8.292, 17.551], [5.342, 7.756, 22.092], [7.088, 5.105, 24.071], [0.314, 2.52, 24.007], [3.243, 4.982, 15.763], [0.661, 2.584, 15.859], [3.076, 3.849, 17.352], [6.446, 8.925, 12.526], [10.053, 7.437, 18.088], [7.354, 0.207, 19.235], [10.315, 1.475, 21.608]]}, "structure_after_r2SCAN": {"cell_angstrom": [10.5, 10.5, 33.0], "elements": "Si O Si Si Si O O Si O O Si O O O O O Si O Si O O O O Si O Si Si O O O O Si O O O Si Si Si O O O Si Si Si Si O Si O O O O O O Si O O Si O O O O O O O O O Si O O Si O O Hf Hf O O O O Hf O Hf O O O O O O O Hf O O O O Hf Hf O O O Hf Hf O O Hf Hf O O O Hf O O O O O O O Hf Hf O Hf O O O O O O O O Hf O Hf O Hf Hf O O Hf O Hf O Hf O Hf Hf O W O O W O W W W O O O O O O O W O O O O O O O O O O W O O W O O O O W O W O O O O W O O O O W O", "tags": "000101000001100001110101011000110100001110110110101011000011010011101011212221211122111211212222122122212211221122212211112211121211211221221111111111111111111111111111111111111111111111111111", "positions_angstrom": [[4.517, 4.554, 6.297], [3.075, 4.313, 6.99], [4.161, 9.939, 6.314], [8.244, 4.886, 13.336], [8.043, 7.101, 6.38], [4.31, 0.643, 10.304], [4.951, 3.144, 5.64], [3.866, 0.668, 8.795], [1.1, 3.578, 8.657], [8.564, 9.489, 8.746], [5.426, 1.963, 6.658], [10.237, 10.095, 10.762], [7.759, 4.476, 14.785], [9.339, 2.092, 8.385], [1.422, 2.11, 6.55], [8.844, 5.83, 5.783], [1.598, 0.598, 7.13], [9.034, 5.411, 19.128], [3.656, 0.797, 11.764], [8.821, 8.668, 13.644], [9.036, 8.365, 6.442], [3.895, 4.901, 11.484], [6.899, 2.22, 7.223], [9.543, 10.068, 14.018], [2.257, 0.732, 8.609], [4.13, 6.303, 10.667], [9.492, 8.882, 9.966], [7.51, 6.721, 7.877], [4.508, 1.939, 8.011], [8.569, 0.456, 6.488], [7.709, 6.697, 17.201], [7.943, 7.931, 12.5], [5.689, 4.797, 7.404], [2.75, 6.718, 9.87], [2.621, 10.382, 6.095], [6.006, 6.187, 8.176], [9.541, 4.578, 6.499], [8.461, 1.982, 7.004], [1.594, 8.412, 11.541], [5.448, 6.121, 9.712], [0.199, 7.884, 9.422], [9.264, 9.726, 7.278], [3.154, 3.795, 12.41], [1.31, 7.238, 10.449], [1.624, 3.633, 7.104], [2.076, 0.55, 11.587], [0.983, 9.901, 11.8], [5.227, 0.574, 5.842], [6.068, 1.855, 16.845], [0.638, 4.596, 6.24], [1.588, 3.707, 12.058], [5.017, 7.252, 7.455], [8.605, 8.052, 11.025], [4.96, 8.619, 12.711], [9.304, 4.631, 8.132], [4.519, 5.859, 5.306], [5.155, 7.275, 5.829], [0.322, 10.137, 7.323], [9.842, 4.719, 13.042], [4.289, 10.1, 12.655], [6.736, 7.377, 5.445], [7.764, 6.363, 12.862], [4.384, 8.617, 5.408], [4.37, 9.854, 7.954], [8.734, 0.827, 13.294], [9.887, 3.65, 10.607], [0.236, 4.516, 11.713], [8.979, 3.137, 5.982], [4.368, 7.506, 11.716], [10.008, 3.449, 9.017], [3.827, 2.324, 12.308], [0.601, 5.967, 11.135], [4.23, 2.096, 26.073], [2.33, 5.554, 23.403], [9.473, 0.685, 25.588], [4.232, 0.724, 27.548], [2.483, 3.214, 25.771], [0.621, 8.869, 20.263], [0.731, 2.1, 26.069], [7.672, 3.126, 20.393], [5.915, 5.739, 23.499], [11.006, 4.532, 23.241], [5.979, 0.686, 25.587], [4.228, 5.984, 27.518], [2.517, 4.186, 21.851], [0.746, 6.974, 23.902], [3.804, 6.301, 16.089], [2.485, 8.471, 25.759], [4.277, 3.127, 22.244], [7.649, 7.077, 23.84], [7.731, 3.545, 27.592], [8.674, 9.121, 18.069], [4.227, 3.542, 27.594], [0.734, 7.354, 26.04], [5.979, 4.692, 27.157], [9.479, 3.211, 25.777], [4.298, 1.807, 23.93], [4.236, 8.78, 27.578], [9.483, -0.57, 27.165], [2.489, 0.439, 23.483], [5.978, 3.212, 25.781], [0.733, 3.544, 27.586], [7.733, 7.351, 26.044], [6.069, 0.478, 23.472], [0.73, 5.984, 27.511], [5.976, 5.939, 25.565], [2.673, 9.488, 22.0], [9.42, 5.849, 23.428], [5.988, 8.469, 25.762], [2.483, 5.944, 25.561], [9.508, 7.467, 22.091], [2.725, 1.714, 21.987], [7.728, 0.726, 27.549], [0.735, 8.782, 27.578], [0.732, 0.725, 27.538], [9.589, 0.655, 23.371], [4.235, 7.352, 26.041], [7.728, 5.984, 27.52], [1.22, 0.177, 19.795], [4.162, 4.601, 23.707], [7.627, 3.707, 12.312], [4.269, 9.756, 23.729], [9.475, 5.94, 25.562], [7.737, 8.781, 27.583], [7.709, 7.602, 19.929], [10.253, 3.518, 20.306], [0.615, 9.76, 23.5], [2.482, 4.692, 27.15], [5.99, 4.355, 22.027], [7.728, 2.098, 26.074], [8.274, -0.48, 20.773], [7.605, 8.265, 21.999], [9.48, 4.692, 27.152], [4.28, 7.196, 23.858], [8.366, 1.436, 18.702], [5.986, -0.57, 27.166], [2.486, 0.688, 25.586], [0.899, 2.869, 21.927], [9.483, 8.469, 25.76], [2.486, -0.57, 27.163], [7.961, -0.622, 23.32], [0.918, 8.268, 22.126], [4.193, 9.093, 18.657], [6.135, 1.934, 22.078], [6.988, 3.109, 16.144], [10.882, 0.47, 17.98], [3.244, 4.28, 13.986], [7.617, 3.326, 22.429], [4.735, 8.126, 14.247], [8.706, 7.138, 18.477], [7.34, 1.962, 12.869], [4.275, 8.398, 22.283], [7.662, 1.85, 23.965], [5.314, 4.177, 15.78], [1.747, 2.373, 19.634], [0.493, 10.042, 13.322], [8.566, 4.893, 21.883], [10.053, 3.002, 17.734], [4.262, 8.237, 20.452], [5.274, 8.968, 15.843], [2.323, 5.144, 19.081], [2.727, 7.812, 17.99], [8.59, 2.194, 15.837], [1.418, 7.778, 15.526], [2.582, 7.032, 22.062], [7.566, 3.901, 17.648], [9.718, -0.105, 15.577], [4.067, 10.03, 16.57], [9.306, 2.513, 22.421], [6.478, 1.213, 11.62], [1.632, 6.853, 16.927], [6.029, -0.35, 18.98], [4.368, 3.343, 20.078], [2.954, 3.538, 19.024], [1.714, 5.072, 16.311], [5.835, 9.525, 21.981], [6.268, 2.135, 14.235], [3.072, 0.02, 19.259], [8.919, 3.57, 19.148], [6.687, 9.87, 15.502], [10.22, 1.459, 16.586], [5.531, 8.014, 17.322], [5.868, 7.107, 22.012], [7.607, 4.409, 23.987], [0.845, 1.838, 23.906], [3.563, 4.609, 15.774], [1.027, 2.006, 15.658], [3.394, 3.343, 17.236], [6.538, 8.71, 12.422], [10.511, 7.083, 17.772], [7.789, -0.189, 19.104], [10.79, 0.882, 21.474]]}, "notes_on_the_results": {"note": "This is one small cell. Its step scatters from cell to cell by 0.6 to 1.2 V, depending on the layer, so only the mean of many is a prediction. A state's shares are as the DFT code divides it among the atoms, and another division would give other shares. In 25 of the 108 cells in the mean, cutting 3 bonds or fewer would part the two films. The other 83 have a mean shift of −0.36 ± 0.10 V."}, "run_times": ["melt and quench of 2 cells with the learned potential PET-MAD, 64 runs (192 atoms): 2,823 to 6,207 s each on 4 vCPUs (AMD EPYC, Intel Xeon).", "r²SCAN relaxation, 128 runs (192 atoms): 179 to 1,510 s each on 16 vCPUs (AMD EPYC, Intel Xeon).", "HSE06 single point, 4 runs (192 atoms): 663 to 1,367 s each on 16 vCPUs (AMD EPYC, Intel Xeon)."]}